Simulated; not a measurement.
{"formula": "HfMnAs2", "space_group": "P-3m1", "property": "band gap", "method": {"name": "HSE06, without phonons or spin–orbit coupling", "program": "dft", "known_error": "In our tests HSE06 closed several narrow gaps, of up to 0.3 eV, and an optical one of 0.75 eV. A zero can also be false where the real crystal has a lower symmetry."}, "notes": ["The run keeps the crystal's symmetry, so it could miss a gap that needs orbitals or charges to order.", "The remaining notes are on the crystal's structure and ground state.", "r²SCAN can give a metal moments that are too large, or that the real one lacks, and can choose the wrong order."], "structure": {"cell": {"a": 3.758, "c": 12.424}, "sites": [["Hf", "2d", "1/3", "2/3", 0.1263], ["Mn", "2d", "1/3", "2/3", 0.3806], ["As", "1a", 0, 0, 0], ["As", "1b", 0, 0, 0.5], ["As", "2d", "1/3", "2/3", 0.7417]], "relaxed_in": "r²SCAN", "starting_structure": "a calculated one from the Open Quantum Materials Database"}, "values": {"band_gap_eV": 0.0}, "ground_state": {"method": "r²SCAN", "program": "dft", "energy_above_hull_meV_per_atom": 31, "band_gap_eV": 0.0, "band_gap_with_spin_orbit_eV": 0.0, "magnetic_order": "ferromagnetic"}, "notes_on_the_results": {"notes": ["Neither spin has a gap at the Fermi level in HSE06.", "The remaining notes are on the crystal's structure and ground state.", "The crystal lies 31 meV per atom above another structure of this formula, one from our own calculations in space group P-3m1 too but with its atoms arranged differently."]}, "run_times": {"this_property": ["HSE06 single point with band energies (8 atoms, 144 k-points, bands at 7 k-points, spin-polarised): 84 s on 16 vCPUs (AMD EPYC).", "HSE06 single point (8 atoms, 144 k-points, spin-polarised): 38 s on 16 vCPUs (AMD EPYC).", "Together these used 33 vCPU-minutes."]}}